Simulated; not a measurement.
{"property": "capture of carriers at a defect's level", "host": "rutile TiO₂", "formula": "TiO2", "space_group": "P4_2/mnm", "defect": "Ag on a site of Ti", "symbol": "Ag_Ti", "level": "(-2/-3)", "series": ["Capture at the levels of Ag_Ti in rutile TiO₂", "Capture at the (-2/-3) level of Ag_Ti in rutile TiO₂, alone and with a neighbouring defect", "Capture at the (-2/-3) level of defects on a site of Ti in rutile TiO₂", "Capture at the (-2/-3) level of Ag on a cation's site, in several hosts"], "method": "Every value is calculated by DFT, and not measured, in our plane-wave PAW DFT code. Each is under its method's name: the screened hybrid HSE06; DD-r²SCAN, which is r²SCAN with a share of 1/ε∞ = 0.143 of unscreened exact exchange; the middle-range hybrid HISS; or plain r²SCAN, whose gap is too narrow. The cell has 144 sites, on r²SCAN's lattice, with one mean-value k-point and smooth cutoffs centred on 510 eV (HSE06 and HISS) and 540 eV (DD-r²SCAN and r²SCAN). Each charge's start came from a search of many sites, shapes and spins in r²SCAN and HSE06. HSE06 relaxed those starts. To find two states that a downhill path joins, one charge's structure is then given the other charge and relaxed. Each method relaxed both states at those spins, and followed each along the line through the minima, with closed shells kept unpolarised. Lower electronic states were searched for at both minima's structures, and not at the other points. The points take a looser SCF tolerance than the default, which moved a test's energy by under 0.2 meV. Where the carrier leaves its orbital on the defect, the difference of the two curves is extended as a straight line. Levels have Kumagai and Oba's correction (Phys. Rev. B 89, 195205), and count from that method's own band edges. The ions beyond the cell are added, as a second vibration that a point charge displaces, to the relaxation energies, Huang–Rhys factors, light, barriers and cross-sections. Cross-sections follow Alkauskas, Yan and Van de Walle (Phys. Rev. B 90, 075202), on each method's anharmonic curves. All take HSE06's electron–phonon coupling with the bands within 26 meV of the edge, uncorrected for the cell's charge, and a point charge's Sommerfeld factor at HSE06's harmonic mean mass. That analysis is by our own code. There is no spin–orbit coupling, dispersion term, vibrational entropy or narrowing of the gap by vibrations.", "lab_check": {"result": "This kind missed most of the marks that were set before it was compared with measurements. Only its levels passed. The figures are HSE06's, mostly for Si, Ge and GaN, and no gate oxide or silicon nitride was checked.", "levels": "Passed in HSE06 and DD-r²SCAN, and missed in the other two. 55 of 57 were found, and missed by 0.13 eV on average (10% of the gap), and by up to 0.67. DD-r²SCAN's missed by 0.13, HISS's by 0.18 and r²SCAN's by 0.28. Differences within a host missed by 0.14 eV, which is 90% of their mean size, though those over 0.2 eV had the right sign in 93% of pairs. The only three in oxides (Ga₂O₃ and ZnO) were all about 0.4 eV too shallow (34 to 71% of their depth). HSE06's gaps of GaN and AlN are 8% too narrow, and the other hybrids' 5 to 16% too wide. Oxides' gaps may be further off.", "relaxation_energies": "Missed. 20 were too large by 0.17 eV on average (53% of the measured mean), as an offset and not a factor, and the other hybrids' were larger still. In GaN about 0.07 eV of that comes from how the measured ones are defined. Changes within a host were good to 28%, and those over 0.1 eV had the right sign in 96% of pairs. Ten phonon energies were 37% too low, largely as they leave out the ions beyond the cell.", "light": "Missed. All 16 energies were too low, by 0.45 eV on average (17%; DD-r²SCAN's missed by 12% and HISS's by 11%) and by up to 1.3 in ZnO, though changes over 0.2 eV within a host all had the right sign. Ten widths in GaN were within 11% on average, but their order was unreliable.", "cross_sections": "Missed badly. 30 of 44 got a value. The 16 that release under three times their relaxation energy were off by a median factor of 10, and by up to 10⁵. The other 14 were off by a median factor of about 6,000, and by up to 10¹⁰ or more, nearly all too low, as were all 7 at attractive centres.", "barriers": "Missed. The cross-sections' own had a value for only 11, which missed by 0.02 eV on average, or as much as their size. Of the 16 classical barriers on the curves, 8 were under 0.1 eV, and the rest were 0.12 to 2.3 eV. So a high barrier or a small cross-section here doesn't show that the real capture is slow."}, "known_error": "A random sample, of 69 levels of 25 defects, was repeated in HSE06 in a cell about twice as large, at one k-point. In gaps over 2 eV the levels moved by 0.3% of the gap on average, the relaxation energies by 1.5% of their mean and the barriers by 5% of theirs. In narrower gaps those were 1.3%, 7% and 27%, the last mostly in a few cases. Cross-sections typically moved under twofold, but at worst by over 10⁵ (in Ge). By the later, fuller set of those repeats, about one in nine distances between the minima, and one in seven Huang–Rhys factors, moved by 10% or more. Searching 26 crossings in all coordinates changed their barriers by about 20% of their mean, and lowered 5 by over 0.1 eV. In a small cell, VASP's HSE06 repeated 172 sums of the two relaxation energies to 0.3% of their mean in the wider gaps, and to 0.5% in the narrower. In one more it ended in another electronic state, and was 55% higher. A barrier that rests on an extended curve is rough. Searching 47 defects again, with three times the random moves, found a state that was over 0.1 eV lower at 5 of their 154 stable charges (3%), all in oxides.", "definitions": "Q is the mass-weighted distance along the straight line from the higher charge's minimum (x = 0) to the lower's (x = 1). A charge's relaxation energy is its energy at the other's structure above its own minimum. Its phonon energy is from the cell's curvature along Q about that minimum, and its Huang–Rhys factor counts the phonons in its relaxation. A barrier on the curves is the least classical energy at which the two states meet, with the carrier at its band's edge. Tunnelling or a crossing off the line can make a real activation energy far lower, and a repulsive centre's field adds to it. Marcus's is (released − λ)²/4λ, for the mean relaxation energy λ, where the two are within twofold. A capture is inverted if it releases more than the final charge's relaxation energy. Light's energies are vertical ones, between the level and that band's edge. They're given where they lie in the gap and both charges keep the carrier on the defect, and don't show that it glows. A width is at half height, for a Gaussian. It takes one vibration along the line for all those in the cell, and so is narrower than they would give wherever soft and stiff ones both take part. A cross-section is for direct capture by many phonons alone, into one final structure, and is the coefficient over √(3kT/m), with the density-of-states mass. It leaves out capture through excited or hydrogen-like states, other vibrations, Auger capture and light, so a real one can be far larger. The carrier is taken to be in its band, though many oxides trap holes by themselves. A host's atom between the sites, with an empty site beside it, has sometimes just swung aside by about 1 Å, with its bonds whole. A small v is a vacancy.", "notes_with_values_in_HSE06_unless_they_name_another_method": ["This host has a very soft polar vibration, so its values depend more than most on the cell and the lattice.", "In this host HSE06 traps a hole with no defect, about 0.23 eV from its band's edge, and an electron about 0.21 eV from its own. So a defect binds one only by as much as its level is deeper than that."], "band_gap_eV": {"HSE06": 3.42, "DD-r²SCAN": 3.47, "HISS": 4.16, "r²SCAN": 2.22}, "level_above_valence_band_eV": {"HSE06": 1.81, "DD-r²SCAN": 1.87, "HISS": 2.41, "r²SCAN": 1.15}, "distance_between_the_minima_u½Å": {"HSE06": 1.89, "DD-r²SCAN": 1.7, "HISS": 1.74, "r²SCAN": 1.57}, "longest_move_of_an_atom_Å": {"HSE06": 0.17, "DD-r²SCAN": 0.16, "HISS": 0.18, "r²SCAN": 0.15}, "part_of_each_relaxation_energy_from_ions_beyond_the_cell_eV": 0.26, "states": [{"charge": -2, "net_spin_μB": 1, "structure_in_HSE06": "One Ag lies on a 6-fold site of Ti, with 6 O at 2.10 to 2.32 Å.", "relaxation_energy_eV": {"HSE06": 0.81, "DD-r²SCAN": 0.76, "HISS": 0.92, "r²SCAN": 0.63}, "phonon_energy_meV": {"HSE06": 39, "DD-r²SCAN": 42, "HISS": 47, "r²SCAN": 39}, "Huang_Rhys_factor": {"HSE06": 17.0, "DD-r²SCAN": 15.0, "HISS": 17.0, "r²SCAN": 12.0}}, {"charge": -3, "net_spin_μB": 0, "structure_in_HSE06": "One Ag lies on a 6-fold site of Ti, with 6 O at 2.17 to 2.30 Å.", "relaxation_energy_eV": {"HSE06": 0.84, "DD-r²SCAN": 0.79, "HISS": 0.96, "r²SCAN": 0.65}, "phonon_energy_meV": {"HSE06": 36, "DD-r²SCAN": 39, "HISS": 43, "r²SCAN": 36}, "Huang_Rhys_factor": {"HSE06": 19.0, "DD-r²SCAN": 16.0, "HISS": 19.0, "r²SCAN": 14.0}}], "electron_capture": {"reaction": "Ag_Ti(-2) + e⁻ → Ag_Ti(-3)", "centre": "repulsive", "energy_released_eV": {"HSE06": 1.61, "DD-r²SCAN": 1.6, "HISS": 1.74, "r²SCAN": 1.07}, "barrier_on_the_curves_eV": {"HSE06": 0.21, "DD-r²SCAN": 0.25, "HISS": 0.19, "r²SCAN": 0.08}, "Marcus's_barrier_eV": {"HSE06": 0.19, "DD-r²SCAN": 0.22, "HISS": 0.17, "r²SCAN": 0.07}, "emitted_light_eV": {"HSE06": 0.78, "DD-r²SCAN": 0.81, "HISS": 0.79, "r²SCAN": 0.42}, "its_width_at_0_K_eV": {"HSE06": 0.5, "DD-r²SCAN": 0.49, "HISS": 0.55}, "absorbed_light_that_frees_the_carrier_eV": {"HSE06": 2.42, "DD-r²SCAN": 2.36, "HISS": 2.67, "r²SCAN": 1.7}, "direct_multiphonon_cross_section_at_300_K_cm²": {"HSE06": 3.1e-17, "DD-r²SCAN": 1.6e-17, "HISS": 4.1e-17, "r²SCAN": 3.5e-16}, "its_range_among_the_hybrids_in_decades": 0.4, "in_HSE06": {"coupling_eV_per_u½Å": 0.019, "coupling_taken_at": "Ag_Ti(-3)", "Sommerfeld_factor_at_300_K": 0.77, "coefficient_at_300_K_cm³_per_s": 3.9e-10, "cross_section_cm²": {"150 K": 2.2e-17, "450 K": 5.2e-17}, "its_activation_energy_near_300_K_eV": 0.03}}, "hole_capture": {"reaction": "Ag_Ti(-3) + h⁺ → Ag_Ti(-2)", "centre": "attractive", "energy_released_eV": {"HSE06": 1.81, "DD-r²SCAN": 1.87, "HISS": 2.41, "r²SCAN": 1.15}, "barrier_rests_on_an_extended_curve_in": "HSE06, DD-r²SCAN, HISS and r²SCAN", "barrier_on_the_curves_eV": {"HSE06": 0.41, "DD-r²SCAN": 0.54, "HISS": 1.04, "r²SCAN": 0.14}, "Marcus's_barrier_eV": {"HSE06": 0.3, "DD-r²SCAN": 0.39, "HISS": 0.57, "r²SCAN": 0.1}, "emitted_light_eV": {"HSE06": 1.0, "DD-r²SCAN": 1.11, "HISS": 1.49, "r²SCAN": 0.52}, "its_width_at_0_K_eV": {"HSE06": 0.45, "DD-r²SCAN": 0.45, "HISS": 0.49}, "absorbed_light_that_frees_the_carrier_eV": {"HSE06": 2.64, "DD-r²SCAN": 2.66, "HISS": 3.37, "r²SCAN": 1.8}, "doubts_on_the_cross_section": "The coupling along the line is very weak, as it is where symmetry forbids it, so other vibrations, or a band just past the edge, may carry the capture. With the coupling at Ag_Ti(-3) instead, HSE06 gives 1.6e-24 cm². An attractive centre often captures much faster through its hydrogen-like states.", "direct_multiphonon_cross_section_at_300_K_cm²": {"HSE06": 9.4e-23, "DD-r²SCAN": 1.4e-23, "HISS": "under 1e-24", "r²SCAN": 9.7e-21}, "in_HSE06": {"coupling_eV_per_u½Å": 0.0001, "coupling_taken_at": "Ag_Ti(-2)", "Sommerfeld_factor_at_300_K": 1.9, "coefficient_at_300_K_cm³_per_s": 6.8e-16, "cross_section_cm²": {"150 K": 6.7e-23, "450 K": 2e-22}, "its_activation_energy_near_300_K_eV": 0.03}}, "agreement_between_methods": {"the_level_lies": {"in the gap's upper half": "HSE06, DD-r²SCAN, HISS and r²SCAN"}, "the_lower_barrier_on_the_curves_is": {"the electron's": "HSE06, DD-r²SCAN, HISS and r²SCAN"}, "the_electron's_capture_is": {"inverted": "HSE06, DD-r²SCAN, HISS and r²SCAN"}, "the_hole's_capture_is": {"inverted": "HSE06, DD-r²SCAN, HISS and r²SCAN"}, "range_of_λ_among_the_hybrids_as_percent_of_its_mean": 20}, "atoms_in_HSE06": {"orbital_that_takes_the_carrier": "By Löwdin's projections at x = 0.5 and one k-point, which can make like atoms differ, it has 49% on Ag1 (mostly d), 8% on O3 (mostly p), 8% on O4 (mostly p), 6% on O1 (mostly p) and 6% on O2 (mostly p), and 1% on the half of the atoms that is furthest from the defect.", "bonds_and_near_distances_that_change_most_Å_from_-2_to_-3": ["O3–Ag1 2.121 → 2.297", "O4–Ag1 2.122 → 2.290", "Ti2–O3 1.909 → 1.843", "O1–Ag1 2.105 → 2.168", "O2–Ag1 2.105 → 2.168", "O4–Ti1 1.885 → 1.822"], "columns": "atom | place at x = 0, in Å from the defect's middle | move to x = 1, in Å | moments at x = 0 and 1, in μB | Bader charges likewise", "nearest_atoms": ["Ag1 | 0.00 0.00 0.00 | 0.00 0.01 0.00 | 0.53 0.00 | 1.15 0.79", "O1 | -1.49 1.49 0.00 | -0.05 0.04 0.00 | 0.07 0.00 | -1.13 -1.12", "O2 | 1.49 -1.49 0.00 | 0.04 -0.05 0.00 | 0.07 0.00 | -1.13 -1.12", "O3 | -0.94 -0.94 1.65 | -0.07 -0.07 0.14 | 0.11 0.00 | -1.14 -1.13", "O4 | 0.94 0.94 -1.65 | 0.07 0.07 -0.14 | 0.11 0.00 | -1.14 -1.13", "O5 | 1.03 1.03 1.80 | -0.01 -0.01 -0.02 | 0.00 0.00 | -1.14 -1.13", "O6 | -1.03 -1.03 -1.82 | 0.02 0.02 0.02 | 0.00 0.00 | -1.14 -1.13", "Ti1 | -0.01 -0.02 -2.95 | 0.03 0.05 0.01 | 0.00 0.00 | 2.44 2.42", "Ti2 | 0.05 0.05 2.96 | -0.04 -0.03 -0.02 | 0.00 0.00 | 2.43 2.42"]}, "curves_in_HSE06": {"columns": "x | Q in u½Å | the cell's energy in eV above its own minimum, of Ag_Ti(-2) | of Ag_Ti(-3). Brackets mark a point that the curve leaves out, as one charge's electrons are changing their state there or before it, and a dash one that wasn't obtained.", "points": ["-1.78 | -3.36 | 2.617 | (4.458)", "-1.34 | -2.54 | 1.421 | (3.245)", "-0.91 | -1.73 | 0.621 | 2.160", "-0.47 | -0.89 | 0.156 | 1.265", "0.00 | 0.00 | 0.000 | 0.578", "0.25 | 0.47 | 0.040 | 0.323", "0.50 | 0.94 | 0.155 | 0.143", "0.75 | 1.42 | 0.333 | 0.035", "1.00 | 1.89 | 0.548 | 0.000", "1.50 | 2.83 | (1.015) | 0.136", "2.05 | 3.86 | – | 0.592", "2.62 | 4.95 | – | 1.391", "3.23 | 6.11 | – | 2.590"]}, "repeats": {"HSE06_in_78_sites_at_one_k_point": {"level_above_valence_band_eV": 1.71, "distance_u½Å": 2.47, "relaxation_energies_eV": [0.86, 0.88], "barriers_eV": {"electron": 0.23}}, "HSE06_in_324_sites_at_one_k_point": {"level_above_valence_band_eV": 1.82, "distance_u½Å": 4.46, "relaxation_energies_eV": [0.85, 0.84], "barriers_eV": {"electron": 0.23}, "cross_sections_at_300_K_cm²": {"electron": 1.4e-18, "hole": 1.9e-20}}, "electron's_barrier_in_HSE06_by_a_search_in_all_coordinates_eV": "0.20, by extrapolation", "hole's_barrier_in_HSE06_by_a_search_in_all_coordinates_eV": "0.30, by extrapolation"}, "host_crystal": {"primitive_cell_Å": ["0.0000 0.0000 2.9532", "4.5962 0.0000 0.0000", "0.0000 4.5962 0.0000"], "supercell_matrix": [[3, 0, 2], [-3, 2, 0], [-3, 0, 2]], "nearest_image_Å": 12.8, "means_over_directions_in_r²SCAN": {"optical_permittivity": 7.0, "static_permittivity": 562.0, "mean_longitudinal_optical_phonon_meV": 95}, "masses_of_one_band_and_valley_in_HSE06": {"electron": {"density_of_states": 0.89, "harmonic_mean": 0.84}, "hole": {"density_of_states": 2.6, "harmonic_mean": 2.6}}}, "run_times": ["HSE06 relaxation and search for lower electronic states in our DFT code, 3 runs (144 atoms): 30 to 41 s each on one H100.", "HSE06 in our DFT code: both charges' relaxations, the points of both curves, and the searches for lower electronic states, 3 runs (78 to 324 atoms): 104 to 748 s each on one H100.", "HSE06 relaxation of the perfect supercell, and band edges in the primitive cell, in our DFT code (144 atoms): 18 s on one H200.", "HSE06 electron–phonon couplings with the band edges in our DFT code, 2 runs (144 to 324 atoms): 119 to 647 s each on one H100.", "DD-r²SCAN in our DFT code: both charges' relaxations, the points of both curves, and the searches for lower electronic states (144 atoms): 197 s on one H100.", "DD-r²SCAN relaxation of the perfect supercell, and band edges in the primitive cell, in our DFT code (144 atoms): 30 s on one H200.", "HISS in our DFT code: both charges' relaxations, the points of both curves, and the searches for lower electronic states (144 atoms): 239 s on one H100.", "HISS relaxation of the perfect supercell, and band edges in the primitive cell, in our DFT code (144 atoms): 29 s on one H100.", "r²SCAN in our DFT code: both charges' relaxations, the points of both curves, and the searches for lower electronic states (144 atoms): 690 s on 32 vCPUs (AMD EPYC 9755).", "r²SCAN relaxation of the perfect supercell, and band edges in the primitive cell, in our DFT code (144 atoms): 14 s on 32 vCPUs (AMD EPYC).", "HSE06 relaxation of the perfect supercell, and band edges in the primitive cell, in our DFT code, 2 runs (78 to 324 atoms): 12 to 20 s each on one H100.", "HSE06 search for the two states' crossing in all coordinates, in our DFT code, 2 runs (144 atoms): 552 to 856 s each on one H100.", "two points in the RPA on HSE06's orbitals in our DFT code, in the small cell, 2 runs (78 atoms): 112 to 187 s each on one H100."]}